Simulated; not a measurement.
{"formula": "Y5GeSe5", "space_group": "C2/m", "property": "orbital make-up of the electronic states", "method": {"name": "r²SCAN+rVV10, with Löwdin's projections of the states", "program": "our DFT code", "known_error": "In our tests on 61 crystals, our DFT code and VASP agreed within 0.05 eV on a centre and 1 point on a share nine times in ten, but another choice of orbitals often changes a share by 10 to 60% of itself, and typically moves a centre by 0.1 eV, or by 0.3 for an early metal's d and 0.7 for a metal's p."}, "notes": ["Our DFT code projects the states on free atoms' orbitals, made orthogonal by Löwdin's method, and our own script averages over energy, so counts and shares are approximate.", "A shell's centre is the mean energy of the middle 80% of its filled states, over all its element's atoms, and its marks are the means around their 10% and 90% points. Its count includes its share of the bonds, so a formally empty shell has one too.", "Energies are from the Fermi level, and states are counted down to −17 eV. A shell may have gaps between its marks, so its centre is a mean and needn't be a level. Weight in a distant band can pull a mark far out, and the centre too.", "Densities of states are of both spins, and are converged to about 5%, except beside narrow peaks and in dips. Those at the Fermi level are averaged over about 0.1 eV, so beside a steep edge they take in its tail.", "The rest of the states lies in shells that aren't named, such as most elements' outer s, or in no orbital, as between the atoms. Most metals' empty p shells aren't projected on, so their neighbours' counts and shares take in part of that weight.", "The d shell of Y is wide enough to take in part of the neighbours' states, so its weight in the filled states and at the Fermi level can be too high.", "These states are calculated without spin–orbit coupling, which would split Se 4p."], "structure": {"cell": {"a": 12.917, "b": 5.745, "c": 8.133, "beta": 108.43}, "sites": [["Y", "2a", 0, 0, 0], ["Y", "4i", 0.3376, 0, 0.6692], ["Y", "4i", 0.3407, 0, 0.1708], ["Ge", "2b", 0, 0.5, 0], ["Se", "2d", 0, 0.5, 0.5], ["Se", "4i", 0.1701, 0, 0.3344], ["Se", "4i", 0.1696, 0, 0.8358]], "relaxed_in": "r²SCAN+rVV10", "starting_structure": "a calculated one from the Alexandria database"}, "values": {"filled_shells": {"Y 4d": {"electrons_per_atom": 1.9, "centre_eV": null, "lower_mark_eV": null, "upper_mark_eV": -1.1}, "Ge 4s": {"electrons_per_atom": 1.3, "centre_eV": -8.58, "lower_mark_eV": -8.8, "upper_mark_eV": -7.4}, "Ge 4p": {"electrons_per_atom": 3.3, "centre_eV": -2.01, "lower_mark_eV": -3.9, "upper_mark_eV": -1.5}, "Se 4p": {"electrons_per_atom": 4.7, "centre_eV": -4.09, "lower_mark_eV": -5.3, "upper_mark_eV": -2.7}}, "states_at_the_fermi_level_per_eV_per_atom": 0.2, "mean_states_per_eV_per_atom_in_ranges_from_the_fermi_level": {"−1.5 to 0 eV": 0.11, "−0.3 to 0 eV": 0.18, "0 to 0.3 eV": 0.24, "0 to 1.5 eV": 0.37}, "shares_at_the_fermi_level_percent": {"Y 4d": 84, "Se 4p": 8, "Ge 4p": 4, "the rest": 4}, "states_at_the_fermi_level_per_eV_per_atom_of_its_element": {"Y 4d": 0.36, "Ge 4s": 0.001, "Ge 4p": 0.082, "Se 4p": 0.035}}, "ground_state": {"method": "r²SCAN+rVV10", "program": "our DFT code", "energy_above_hull_meV_per_atom": 0, "magnetic_order": "none"}, "notes_on_the_results": {"notes": ["Part of Y 4d lies far down, among the s bands, which pull its lower mark down to −10.4 eV, and can pull its centre too, which comes out at −3.80 eV, so neither is given as a value.", "Within 1.5 eV of the Fermi level the density of states, per eV and atom and averaged over about 0.1 eV, is highest (0.64) at the upper end of that range. Unaveraged, it is under 0.002, as in a gap or a very light band, from about −1.04 to −0.79 eV."]}, "run_times": {"this_property": ["Our DFT code, r²SCAN+rVV10 single point with density of states (11 atoms, 245 k-points, 1,521-point k-mesh for the density of states): 67 s on 16 vCPUs (AMD EPYC)."]}}